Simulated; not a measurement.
{"formula": "Ca2MnZn3Ge4", "space_group": "P-4m2", "property": "magnetic ground state among collinear orders", "method": {"name": "r²SCAN", "program": "dft", "known_error": "On metals of V to Ni other than oxides and halides in our tests, it told rightly whether a magnet has a net moment or is an antiferromagnet in 82 of 96, made strong magnets' net moments 14% too large on average, and gave moments to 13 of 22 that have no magnetic order. Its competing phases and elements may have used any of our builds. Put on one zero, their energies agreed within 0.13 meV per atom in nine of ten, but about one magnetic run in fifty ended in another state."}, "notes": ["The moments are spins alone, and a site's is that within a sphere whose radius is about 0.4 of its atom's shortest bond.", "Plain r²SCAN's moments in the antiferromagnetic metals that we tested were about right where the measured ones are large, but 1 to 2 μB too high where those are about 2 μB or less. Plain r²SCAN also gives moments, small or large, to many metals that have no magnetic order."], "caution": "Some of these results are doubtful; see the notes after them.", "structure": {"cell": {"a": 4.229, "c": 10.708}, "sites": [["Ca", "2g", 0, 0.5, 0.2498], ["Mn", "1a", 0, 0, 0], ["Zn", "1b", 0.5, 0.5, 0], ["Zn", "2g", 0, 0.5, 0.6367], ["Ge", "1c", 0.5, 0.5, 0.5], ["Ge", "1d", 0, 0, 0.5], ["Ge", "2g", 0, 0.5, 0.8628]], "relaxed_in": "r²SCAN", "starting_structure": "a calculated one from the Alexandria database"}, "values": {"magnetic_order": "antiferromagnetic", "kind_of_order_is_decided_in_this_method": true, "net_moment_μB_per_formula_unit": 0.0, "site_moments_μB": {"Mn": [3.83, -3.83]}, "list_of_orders": [{"order": "spins opposed in all of the Mn–Mn pairs at 4.26 Å and half at 10.63 Å", "energy_meV_per_magnetic_atom": -66}, {"order": "the ground state's order (spins opposed in all of the Mn–Mn pairs at 4.26 Å and all at 10.63 Å)", "energy_meV_per_magnetic_atom": -59}, {"order": "spins opposed in all of the Mn–Mn pairs at 4.26 Å and none at 10.63 Å", "energy_meV_per_magnetic_atom": -56}, {"order": "spins opposed in none of the Mn–Mn pairs at 4.26 Å and all at 10.63 Å", "energy_meV_per_magnetic_atom": -10.8}, {"order": "parallel spins", "energy_meV_per_magnetic_atom": 0}]}, "ground_state": {"method": "r²SCAN", "program": "dft", "energy_above_hull_meV_per_atom": 19}, "notes_on_the_results": {"notes": ["By their coarse meshes of k-points, the list's energies can be several meV off.", "Spins are opposed in all of the Mn–Mn pairs at 4.23 Å and in none at 5.98 Å. The spins form alternating (111) layers, 2.9 Å apart.", "This is the lowest state found from seven collinear starts. The list's distances and energies, per Mn, are from rougher runs with fewer k-points, on the structure relaxed from parallel spins. With the two compared states relaxed and with the full k-points, this state lies 83 meV per Mn below parallel spins. The order that is lowest in the list ends 1.9 meV per Mn above this one. The list leaves out further states, from −6.3 up."]}}